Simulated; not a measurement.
{"formula": "KPaO2Se", "space_group": "P4mm", "property": "refractive index and optical absorption", "method": {"name": "r²SCAN by independent particles, moved to HSE06's gap, without excitons, local fields, phonons or spin–orbit coupling", "program": "dft", "known_error": "In our tests on 54 crystals with direct gaps over 1.2 eV, it missed the refractive index measured below the gap by 3% on average, while Abbe numbers were about a quarter too high, and absorption near the edge was often only half the measured."}, "notes": ["If p, d or f levels of Pa form a band edge, spin–orbit coupling mixes them, which can brighten a weak or forbidden transition, though not one that parity forbids, and can shrink the spread between polarisations. r²SCAN misplaces the f levels of Pa, so the transitions from or to them are unreliable.", "The onsets share the error of HSE06's gap. In our three tests on gaps that end in an empty f level, HSE06 without spin–orbit coupling lay 0 to 1.1 eV above the measured optical gap.", "The remaining notes are on the crystal's structure and ground state.", "Few compounds of Pa have been made, so a missing competing phase is likelier than usual.", "Where empty 5f levels set the gap, that in r²SCAN can be far narrower than a hybrid functional's, and we haven't tested it against measurement.", "With spin–orbit coupling a gap in r²SCAN is usually too narrow, so it needn't be nearer the real one than the gap without."], "caution": "Some of these results are doubtful; see the notes after them.", "values": {"refractive_index_at_long_wavelengths": 2.17, "electronic_permittivity": 4.69, "refractive_index_at_589_nm": 2.27, "refractive_index_at_589_nm_by_polarisation": {"across c": 2.11, "along c": 2.57}, "birefringence_at_long_wavelengths": 0.357, "birefringence_at_589_nm": 0.467, "abbe_number": 13, "onset_of_direct_absorption_at_1_per_μm_eV": 3.62, "onset_above_band_gap_eV": 0.63, "onset_of_direct_absorption_at_10_per_μm_eV": 3.71, "direct_absorption_at_589_nm_per_μm": 0, "efficiency_of_an_ideal_solar_cell_0.5_μm_thick_by_direct_absorption_percent": 0.9}, "structure": {"cell": {"a": 4.304, "c": 5.74}, "sites": [["K", "1a", 0, 0, 0], ["Pa", "1b", 0.5, 0.5, 0.3869], ["O", "2c", 0.5, 0, 0.3571], ["Se", "1b", 0.5, 0.5, 0.8764]], "relaxed_in": "r²SCAN", "starting_structure": "a calculated one from the Alexandria database"}, "ground_state": {"method": "r²SCAN", "program": "dft", "energy_above_hull_meV_per_atom": 62, "magnetic_order": "none"}, "notes_on_the_results": {"notes": ["Every transition is moved up by 1.17 eV, which makes the least direct gap 3.30 eV, as in HSE06. The band gap in HSE06 is 2.99 eV, and without phonons nothing is absorbed between the two.", "The transition across r²SCAN's least direct gap, at Γ, is forbidden or nearly so: its Kane energy 2|p|²/m is under 0.01 eV. The first transition at that point whose mean Kane energy is 1 eV or more lies 1.55 eV higher.", "Direct absorption that is under 1 per μm, but can still matter in a thick piece, begins at the least direct gap of 3.30 eV.", "Some polarisation reaches 1 per μm at 3.53 eV, and at 3.64 eV all of them do, a spread of 0.12 eV. By axis, it is first reached at 3.53 eV across c and 3.64 eV along c.", "Up to 10 eV, the mean ε₂, smoothed by 0.1 eV, has peaks of 6.8 at 3.9 eV, 4.3 at 5.4 eV and 8.1 at 7.6 eV.", "Sunlight (AM1.5G) offers 1.9 mA/cm² above the band gap of 2.99 eV, of which a film 500 nm thick on a mirror, with no reflection at its front, absorbs 0.4 by direct transitions. With only the radiative loss of a perfect absorber with that gap, a film's efficiency would be 0.9%. With so indirect a gap a real film also absorbs with a phonon's help, as silicon does, and could be far more efficient.", "Spin–orbit coupling, which is left out, narrows the least direct gap by 0.22 eV, and may move the onsets by as much. A solar cell's efficiency could be far from this one."]}, "run_times": {"this_property": ["HSE06 single point with band energies (5 atoms, 108 k-points, bands at 3 k-points): 26 s on 16 vCPUs (Intel Xeon).", "r²SCAN single point with independent-particle optics (5 atoms, 150 k-points, 75-point k-mesh for the optics, 58 bands, k·p interpolation between the k-points): 24 s on 4 vCPUs (Intel Xeon).", "r²SCAN single point with independent-particle optics (5 atoms, 150 k-points, 1 k-point for the optics, 21 empty bands): 10 s on 4 vCPUs (Intel Xeon).", "Together these used 9.2 vCPU-minutes."]}}